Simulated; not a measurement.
{"film": "amorphous In–Ga–Zn oxide (In:Ga:Zn = 1:1:4)", "defect": "one added H", "method": "Plane-wave PAW DFT in VASP 6.6.1, with the potentials In_d, Ga_d_GW, Zn, O and H, at 450 eV, in a periodic amorphous cell of about 72 metal atoms, made self-consistent at the one k-point (¼, ¼, ¼). Each run begins with a rough one in PBEsol, which in a charged cell gives a BRMIX warning, as it starts from neutral atoms. Every run is a single point at a structure that r²SCAN relaxed in our DFT code, in a cell that a learned potential had quenched. A defect's structure is a minimum from a search about one site. It needn't be the lowest there, nor its charge the stable one. The cell has one defect for about 100 O, and a uniform background cancels any charge. Its O are matched to the perfect film's by the least movement, which also names any vacant site, and a distance from the defect is from the nearest of that site and its H. r²SCAN and LAK are meta-GGAs, and HSE06 is a screened hybrid. A hyperfine coupling, as ESR or ENDOR sees it, is between the cell's one unpaired electron and a nucleus, with the atoms at rest, scalar relativity and no spin–orbit coupling. It has an isotropic (Fermi contact) part and a dipolar one, and its principal values include both. The core's polarisation is included for O, and left out for the metals. The nuclear g-factors are 5.586 for ¹H, −0.758 for ¹⁷O, 1.231 for ¹¹⁵In, 1.344 for ⁶⁹Ga and 0.350 for ⁶⁷Zn, from PySCF's table. An atom's spin is that within its own sphere, so the atoms' spins add up to less than one, and H's small sphere holds only about 37% of a neutral H atom's. The spread is the share of the atoms over which the spin lies, by the participation ratio of their spins' sizes. The pattern's standard deviation is that in field of all the ESR lines together, resolved splittings included, from the couplings of all the cell's In, Ga and H, taken as those isotopes, over all directions, at a g of 2 and in a much greater field. It isn't one line's width, and where one nucleus gives most of it, ESR may see separate lines. In, Ga and Zn count as bonded to O within 2.65, 2.35 and 2.5 Å, and to H within 2.45, 2.2 and 2.25, and H to O within 1.3.", "film's_making": "The film is modelled by 6 cubic, periodic and stoichiometric cells of 156 atoms, with no surface and no hydrogen of their own. A learned potential cooled each from a melt, at 10 K/ps from 1,900 to 700 K, at no pressure. 2 more of this film's cells were dropped for beginning to crystallise. r²SCAN relaxed the cells to zero pressure, though a cube keeps a shear stress of about 1 GPa, and aged them: it put a vacancy (neutral, and +2) or a proton at each O, or a hydride beside each metal atom, relaxed, undid that and relaxed again, and kept any form that was over 0.04 eV lower with no O–O or metal–metal bond. A wider search can still find lower ones. A sputtered or ALD film isn't made so, and its structure may differ.", "known_errors": "Such a form is almost never the stable one, and many sites have none. Of about 2,100, 99% lay over the mean of the two neighbouring charges in HSE06, and a neutral H atom by 1.7 to 3.2 eV. In eight small radicals in r²SCAN, each element's largest principal values were on average within 3% of those of PySCF with all electrons. In another, whose spin lies in a p orbital of O, r²SCAN's isotropic part there was 50% too large, and HSE06's 4%. At a Zn with spin in its d shell, the core's term that is left out can exceed the isotropic coupling. In six defects' cells in r²SCAN, four k-points moved the largest isotropic coupling by at most 3%, though in three the gap closed, so a larger cell, which wasn't tried, might not hold the electron so. LAK's and HSE06's values are at r²SCAN's structure, and would differ at their own. No second code has repeated a film.", "lab_check": "Against the largest principal values at ten nuclei, of interstitial Zn in ZnSe, H in CaF₂, muonium in MgO and the radicals ZnH, GaO and InO, HSE06's median miss was 5%, with eight within 30%, which passes our bars of 15% and three quarters. r²SCAN's was 5%, and LAK's 6%. But the only Ga and In among them, in GaO and InO, were 46 and 68% too small in HSE06, 30 and 44% in r²SCAN, and 10 and 12% in LAK. We found no measured coupling of a vacancy, or in a film.", "series": "Hyperfine couplings: added H atoms in amorphous In–Ga–Zn oxide (In:Ga:Zn = 1:1:4)", "cell": {"name": "cell 6, site 102", "atoms_with_no_defect": "In12 Ga12 Zn48 O84", "side_Å": 12.51, "film's_density_g/cm³": 5.7}, "charge": "0", "hydrogen_is": "H on metal", "electrons": "one fewer than O²⁻, OH⁻, H⁻ and H₂ need, as with a neutral H atom or a hole on O", "energy_over_the_mean_of_the_two_neighbouring_charges'_forms_(at_−1,_the_one_that_was_searched_as_H⁻_on_metal)_in_HSE06_in_dft,_which_is_positive_if_this_form_is_never_the_stable_one_eV": 1.86, "spin's_spread": {"r²SCAN": 0.04, "LAK": 0.04, "HSE06": 0.034}, "atom_with_the_most_spin_in_its_sphere": {"r²SCAN": "H 156", "LAK": "H 156", "HSE06": "H 156"}, "nuclei,_which_are_any_H_and_the_atoms_with_the_most_spin_or_contact_density": [{"nucleus": "¹H of atom 156", "neighbours_(and_how_many_O_each_metal_has)": "Zn at 1.83 Å (4 O), Zn at 2.09 Å (4 O); nearest O at 2.21 and 2.30 Å", "spin_in_s,_p_and_d": {"r²SCAN": "0.253 0.001 0.000", "LAK": "0.254 0.001 0.000", "HSE06": "0.276 0.000 0.000"}, "isotropic_coupling_MHz": {"r²SCAN": 981, "LAK": 977, "HSE06": 1050}, "principal_values_MHz": {"r²SCAN": [977, 983, 984], "LAK": [973, 978, 979], "HSE06": [1045, 1052, 1053]}}, {"nucleus": "¹⁷O of atom 92", "neighbours_(and_how_many_O_each_metal_has)": "Ga at 1.80 Å (4 O), Zn at 1.88 Å (4 O), Zn at 1.96 Å (4 O)", "from_the_defect_Å": 2.3, "in_the_perfect_film": "Ga at 1.81 Å (4 O), Zn at 1.86 Å (4 O), Zn at 1.93 Å (4 O)", "moved_from_there_Å": 0.34, "spin_in_s,_p_and_d": {"r²SCAN": "0.007 0.099 0.000", "LAK": "0.007 0.104 0.000", "HSE06": "0.008 0.099 0.000"}, "isotropic_coupling_MHz": {"r²SCAN": -57.9, "LAK": -60.5, "HSE06": -58.2}, "principal_values_MHz": {"r²SCAN": [-38.6, -39.2, -95.9], "LAK": [-41.4, -42.0, -98.1], "HSE06": [-38.7, -39.3, -96.5]}}, {"nucleus": "¹⁷O of atom 143", "neighbours_(and_how_many_O_each_metal_has)": "Ga at 1.89 Å (5 O), Zn at 2.04 Å (4 O), Ga at 2.08 Å (5 O), In at 2.25 Å (5 O); H at 2.21 Å", "from_the_defect_Å": 2.21, "in_the_perfect_film": "Ga at 1.87 Å (5 O), Zn at 2.02 Å (4 O), Ga at 2.10 Å (5 O), In at 2.25 Å (5 O)", "moved_from_there_Å": 0.09, "spin_in_s,_p_and_d": {"r²SCAN": "0.004 0.093 0.000", "LAK": "0.004 0.100 0.000", "HSE06": "0.004 0.094 0.000"}, "isotropic_coupling_MHz": {"r²SCAN": -30.2, "HSE06": -28.8}, "principal_values_MHz": {"r²SCAN": [-11.9, -12.0, -66.8], "LAK": [-16.5, -16.7, -72.3], "HSE06": [-10.0, -10.1, -66.2]}}, {"nucleus": "⁶⁷Zn of atom 24", "neighbours": "O at 1.88, 1.97, 2.03 and 2.17 Å; H at 1.83 Å; nearest metal Zn at 2.84 Å", "from_the_defect_Å": 1.83, "in_the_perfect_film": "O at 1.86, 1.96, 2.02 and 2.12 Å; nearest metal Zn at 2.77 Å", "moved_from_there_Å": 0.11, "spin_in_s,_p_and_d": {"r²SCAN": "-0.008 0.002 0.061", "LAK": "-0.009 -0.001 0.065", "HSE06": "-0.007 0.004 0.051"}, "isotropic_coupling_MHz": {"r²SCAN": -38.8, "LAK": -40.6, "HSE06": -35.0}, "principal_values_MHz": {"r²SCAN": [-24.9, -39.4, -52.2], "LAK": [-26.1, -41.0, -54.7], "HSE06": [-21.6, -36.5, -46.9]}}, {"nucleus": "⁶⁷Zn of atom 71", "neighbours": "O at 1.96, 1.97, 1.97 and 1.98 Å; H at 2.09 Å; nearest metal Zn at 2.96 Å", "from_the_defect_Å": 2.09, "in_the_perfect_film": "O at 1.93, 1.96, 1.97 and 1.97 Å; nearest metal Zn at 3.07 Å", "moved_from_there_Å": 0.03, "spin_in_s,_p_and_d": {"r²SCAN": "-0.004 -0.003 0.018", "LAK": "-0.004 -0.004 0.018", "HSE06": "-0.004 -0.003 0.015"}, "isotropic_coupling_MHz": {"r²SCAN": -18.5, "LAK": -17.2, "HSE06": -18.4}, "principal_values_MHz": {"r²SCAN": [-13.8, -20.6, -21.1], "LAK": [-12.4, -19.3, -19.9], "HSE06": [-14.0, -20.4, -20.7]}}, {"nucleus": "⁶⁹Ga of atom 21", "neighbours": "O at 1.82, 1.89, 1.89, 2.04 and 2.09 Å; nearest metal Zn at 2.84 Å", "from_the_defect_Å": 2.35, "in_the_perfect_film": "O at 1.82, 1.87, 1.89, 2.05 and 2.10 Å; nearest metal Zn at 2.84 Å", "moved_from_there_Å": 0.02, "spin_in_s,_p_and_d": {"r²SCAN": "-0.003 -0.004 0.000", "LAK": "-0.003 -0.005 0.000", "HSE06": "-0.003 -0.004 0.001"}, "isotropic_coupling_MHz": {"r²SCAN": -50.5, "LAK": -51.9, "HSE06": -55.1}, "principal_values_MHz": {"r²SCAN": [-49.5, -50.1, -52.0], "LAK": [-50.7, -51.2, -53.8], "HSE06": [-53.9, -54.6, -56.8]}}, {"nucleus": "⁶⁷Zn of atom 67", "neighbours": "O at 1.92, 1.93, 2.02 and 2.04 Å; nearest metal Ga at 2.88 Å", "from_the_defect_Å": 2.36, "in_the_perfect_film": "O at 1.91, 1.93, 2.01 and 2.02 Å; nearest metal Ga at 2.87 Å", "moved_from_there_Å": 0.03, "spin_in_s,_p_and_d": {"r²SCAN": "-0.003 -0.003 0.004", "LAK": "-0.003 -0.003 0.004", "HSE06": "-0.003 -0.003 0.003"}, "isotropic_coupling_MHz": {"r²SCAN": -10.8, "LAK": -10.1, "HSE06": -11.3}, "principal_values_MHz": {"r²SCAN": [-10.2, -10.6, -11.6], "LAK": [-9.4, -9.9, -10.8], "HSE06": [-10.7, -11.2, -12.0]}}], "ESR_pattern's_standard_deviation_mT": {"whole": {"r²SCAN": 17.9, "LAK": 18.0, "HSE06": 19.1}, "without_the_nucleus_that_adds_most": {"r²SCAN": 3.8, "LAK": 4.3, "HSE06": 3.6}}, "run_times": ["r²SCAN single point with spin, and hyperfine couplings, in VASP (157 atoms): 1,418 s on 16 vCPUs (Intel Xeon).", "LAK single point with spin, and hyperfine couplings, in VASP (157 atoms): 2,220 s on 16 vCPUs (AMD EPYC).", "HSE06 single point with spin, and hyperfine couplings, in VASP (157 atoms): 3,366 s on 32 vCPUs (AMD EPYC)."]}